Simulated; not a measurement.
{"formula": "Bi2AsS2", "space_group": "C2/m", "property": "relaxed structure and formation energy", "method": {"name": "r²SCAN+rVV10", "program": "dft", "known_error": "On layered crystals in our tests, it missed measured formation enthalpies by 0.08 eV per atom and volumes by 1.9% on average. Its competing phases and elements may have used any of our builds. Put on one zero, their energies agreed within 0.13 meV per atom in nine of ten, but about one magnetic run in fifty ended in another state."}, "notes": ["A learned potential took the relaxation's first steps, and DFT finished it. No distortion of lower symmetry was looked for, except any that an order of spins or orbitals brings, so the crystal may be unstable against one.", "The hull is built from a list of measured and predicted phases of these elements, in the same method. Most of those were relaxed by a learned potential and then loosely by DFT, which in a few left the potential's cell as it was.", "Without spin–orbit coupling, which lowers free atoms of Tl, Pb, Bi and Po, the cohesive energy is too high.", "A label such as Bi1 counts that element's sites, in the structure's order.", "The formation energy is relative to rhombohedral Bi, grey As and orthorhombic S₈.", "Our list of phases has no other structure of this formula, so none was compared.", "Without spin–orbit coupling, the gap in r²SCAN+rVV10 of a compound of Pb, Bi or Po can be far wider than the real one, as it is in PbTe and Bi₂Te₃.", "With spin–orbit coupling a gap in r²SCAN+rVV10 is usually too narrow, so it needn't be nearer the real one than the gap without."], "caution": "Some of these results are doubtful; see the notes after them.", "values": {"formation_energy_eV_per_atom": -0.3, "energy_above_hull_meV_per_atom": 15, "cohesive_energy_eV_per_atom": 3.16, "band_gap_eV": 0.45, "gap_is_direct": false, "least_direct_gap_eV": 0.5, "density_g_per_cm3": 7.19, "volume_Å3_per_atom": 25.72, "magnetic_order": "none", "formation_energy_with_spin_orbit_eV_per_atom": -0.213, "band_gap_with_spin_orbit_eV": 0.0, "states_at_fermi_level_with_spin_orbit_per_eV_per_atom": null, "dimensions_of_bonding": 2, "is_polar": false, "nearest_neighbours_Å": {"As–As": 2.42, "Bi–S": 2.55}, "neighbours": {"Bi1": "5 S (1 at 2.55, 2 at 2.77 and 2 at 2.94 Å) [BiS₅ square pyramid]", "Bi2": "1 S at 2.64 Å and 3 As (2 at 2.78 and 1 at 3.30 Å) [BiSAs₃, all to one side, with angles of 73, 93, 94 and 160°]", "As": "1 As at 2.42 Å and 3 Bi (2 at 2.78 and 1 at 3.30 Å)", "S1": "3 Bi (1 at 2.55 and 2 at 2.94 Å)", "S2": "3 Bi (1 at 2.64 and 2 at 2.77 Å)"}, "shortest_distances_of_other_pairs_Å": {"Bi–Bi": 3.76}, "lowest_mixture_of_other_formulas": [{"formula": "Bi2S3", "space_group": "Pnma", "share_of_atoms": 0.667, "formation_energy_eV_per_atom": -0.454, "structure_is_from": "the Materials Project"}, {"formula": "BiAs", "space_group": "R3m", "share_of_atoms": 0.267, "formation_energy_eV_per_atom": -0.046, "structure_is_by_analogy": true}, {"formula": "As", "share_of_atoms": 0.067}], "energy_above_that_mixture_meV_per_atom": 15}, "structure": {"cell": {"a": 10.841, "b": 4.057, "c": 12.699, "beta": 112.94}, "sites": [["Bi", "4i", 0.087, 0, 0.3975], ["Bi", "4i", 0.2736, 0, 0.8331], ["As", "4i", 0.1152, 0, 0.0088], ["S", "4i", 0.3317, 0, 0.4211], ["S", "4i", 0.4737, 0, 0.7634]], "relaxed_in": "r²SCAN+rVV10", "before_relaxation": {"source": "a calculated one, made by putting other elements into a structure from the Materials Project or the Crystallography Open Database and relaxing it with the learned potential PET-OMat", "space_group": "C2/m", "cell": {"a": 10.984, "b": 4.106, "c": 12.799, "beta": 112.31}, "sites": [["Bi", "4i", 0.0902, 0, 0.3985], ["Bi", "4i", 0.2727, 0, 0.8336], ["As", "4i", 0.1162, 0, 0.0083], ["S", "4i", 0.3344, 0, 0.4223], ["S", "4i", 0.471, 0, 0.7612]]}}, "notes_on_the_results": {"notes": ["The values with spin–orbit coupling rest on a further run, with no atom moved. All the others leave it out. In our tests on four compounds of Pb, formation energies lay 0.12 eV per atom below measured enthalpies on average without the coupling, and 0.03 below with it. Its states at the Fermi level have no value with spin–orbit coupling, since the mesh of k-points doesn't resolve so few.", "With a gap as narrow as this crystal's, r²SCAN+rVV10 can put the wrong valley lowest, as it does in Ge.", "Through its 5 S, Bi1 shares edges with 4 Bi, and corners with 2 Bi (Bi–S–Bi 105°). Through its 3 As and 1 S, Bi2 shares edges with 2 Bi, and corners with 4 Bi (Bi–As/S–Bi 94 to 105°).", "The strongest bonds, judged by their lengths, form layers, and the shortest contact between those is Bi–As at 3.30 Å.", "No moments survive from a start with parallel spins.", "The band gap is indirect, from the zone-boundary point k = (1, 0, 0) to the zone-boundary point k = (1, 0, −0.5). At their nearest, the two edges' k-points lie 0.27 Å⁻¹ apart. The least direct gap lies at the zone-boundary point k = (1, 0, 0). Here k is in the reciprocal axes of the conventional cell.", "With spin–orbit coupling any gap is at most 0.05 eV."]}, "run_times": {"relaxation_and_ground_state": ["r²SCAN+rVV10 single point, 2 runs (10 atoms): 12 s (36 k-points, spin-polarised) and 13 s (48 k-points) on 4 vCPUs (Intel Xeon).", "r²SCAN+rVV10 relaxation (10 atoms, 100 k-points, 9 steps): 28 s on 4 vCPUs (Intel Xeon 6975P-C).", "r²SCAN+rVV10 relaxation (10 atoms, 180 k-points, 2 steps): 3 s on one H100 GPU.", "r²SCAN+rVV10 single point with band energies, 2 runs (10 atoms, 108 k-points): 9 s (bands at 39 k-points) and 32 s (bands at 145 k-points) on 4 vCPUs.", "r²SCAN+rVV10+SOC single point with band energies (10 atoms, 48 k-points, bands at 11 k-points): 38 s on 4 vCPUs (Intel Xeon Platinum 8488C).", "r²SCAN+rVV10+SOC single point with band energies (10 atoms, 48 k-points, with a search for the band edges over many further k-points): 21 s on 16 vCPUs (AMD EPYC).", "r²SCAN+rVV10+SOC single point with density of states (10 atoms, 100 k-points, 800-point k-mesh for the density of states): 2.1 min on 16 vCPUs (AMD EPYC).", "Together these used 48 vCPU-minutes and 3 s of an H100."]}}